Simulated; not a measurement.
{"formula": "La2YbNbO6", "space_group": "P2_1/c", "property": "electric field gradients and quadrupole couplings", "method": {"name": "r²SCAN", "program": "dft", "known_error": "In our tests on 74 crystals, none a known magnet or with a U, 83 quadrupole couplings lay typically 10% from the measured ones, but small ones can be far off, and in four salts with nearly degenerate d orbitals Fe's Mössbauer splittings were mostly 1.6 to 3 times too large."}, "notes": ["The gradients are for atoms at rest. Vzz is the tensor's principal value of largest size. A coupling is the size of eQVzz/h, for the isotope's tabulated quadrupole moment Q (Stone, IAEA, INDC(NDS)-0833, 2021). A site's number counts its element's sites in the structure's order.", "Spin–orbit coupling is left out, which can move the gradients at and beside Yb. In our tests it moved some heavy elements' by next to nothing, and Bi's in Bi₂Se₃ by over half.", "The gradients are those of the magnetic state, whose order, uneven filling of the orbitals or slight distortion can give a site a gradient or an asymmetry that the structure's symmetry forbids. Where it makes a site's atoms differ, the largest is given. An NQR line leaves out the hyperfine field of that order, which would split it.", "The remaining notes are on the crystal's structure and ground state.", "r²SCAN binds trivalent Yb too weakly, by about 0.6 eV for each Yb atom beyond its usual error, and divalent YbCl₂ by 0.4, in our tests against measurement.", "r²SCAN puts ytterbium's filled 4f states too high, so the real gap may be much wider than r²SCAN's.", "With spin–orbit coupling a gap in r²SCAN is usually too narrow, so it needn't be nearer the real one than the gap without.", "r²SCAN can choose the wrong magnetic order, or give one to a crystal that really has none."], "caution": "Some of these results are doubtful; see the notes after them.", "structure": {"cell": {"a": 5.808, "b": 5.919, "c": 10.06, "beta": 124.99}, "sites": [["La", "4e", 0.2647, 0.0613, 0.7518], ["Yb", "2a", 0, 0, 0], ["Nb", "2d", 0.5, 0, 0.5], ["O", "4e", 0.1489, 0.0332, 0.2626], ["O", "4e", 0.259, 0.681, 0.0533], ["O", "4e", 0.381, 0.2096, 0.0642]], "relaxed_in": "r²SCAN", "starting_structure": "a calculated one from the Open Quantum Materials Database"}, "values": {"sites": {"La": {"Vzz_1e21_V_per_m2": -13.0, "asymmetry": 0.29, "isotope": "139La", "quadrupole_coupling_size_MHz": 64.6, "highest_NQR_line_MHz": 13.7}, "Yb": {"Vzz_1e21_V_per_m2": null}, "Nb": {"Vzz_1e21_V_per_m2": -9.84, "asymmetry": 0.06, "Vzz_axis": "at 52° to its shortest bond (to O)", "isotope": "93Nb", "quadrupole_coupling_size_MHz": 76.2, "highest_NQR_line_MHz": 12.7}, "O1": {"Vzz_1e21_V_per_m2": -0.66, "asymmetry": 0.93, "isotope": "17O", "quadrupole_coupling_size_MHz": 0.406, "highest_NQR_line_MHz": 0.109}, "O2": {"Vzz_1e21_V_per_m2": 1.23, "asymmetry": 0.2, "isotope": "17O", "quadrupole_coupling_size_MHz": 0.762, "highest_NQR_line_MHz": 0.227}, "O3": {"Vzz_1e21_V_per_m2": -1.45, "asymmetry": 0.59, "isotope": "17O", "quadrupole_coupling_size_MHz": 0.898, "highest_NQR_line_MHz": 0.254}}}, "ground_state": {"method": "r²SCAN", "program": "dft", "energy_above_hull_meV_per_atom": 68, "magnetic_order": "ferromagnetic", "kind_of_order_is_decided_in_this_method": false}, "notes_on_the_results": {"notes": ["In 10²¹ V/m², Vzz comes out as +1.86 (asymmetry 0.49) at Yb. That isn't given as a value, since the f shell may be partly filled, and this calculation can't be relied on for which of its orbitals are filled.", "Among the atoms of Nb, Vzz lies along 2 different directions.", "By Löwdin's projections, Nb's d orbitals hold 3.29 electrons, and dxy + dx²−y² − (dxz + dyz)/2 − dz² is −0.49, with z along the axis of Vzz. These counts move charge from anions to cations, so they compare only between sites with like neighbours, and to about 0.03 electron. A positive imbalance makes Vzz more positive, but uneven p orbitals, which aren't counted, often outweigh it.", "Where the asymmetry is near 1, Vzz's sign and axis say little.", "The remaining notes are on the crystal's structure and ground state.", "The magnetic order is undecided, since the lowest states are too close to rank with confidence.", "The gap depends on the order: in r²SCAN and on the same k-points, another state, with opposed spins and no net moment, has a gap that is 0.17 eV wider."]}, "run_times": {"this_property": ["r²SCAN single point with electric field gradients (20 atoms, 160 k-points, spin-polarised): 95 s on 16 vCPUs (Intel Xeon).", "r²SCAN single point (20 atoms, 160 k-points, spin-polarised): 2.7 min on 16 vCPUs (Intel Xeon).", "Together these used 68 vCPU-minutes."]}}